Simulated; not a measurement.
{"formula": "Fe3CoPt4", "space_group": "Pmma", "property": "plasma frequency and Fermi velocity", "method": {"name": "r²SCAN", "program": "The DFT code and BoltzTraP2 26.3.1", "known_error": "In our tests on 28 metals, its plasma frequencies missed the measured ones by 13% in the median and were mostly too high, most of all in the magnets Fe and FeSn, at 1.7 and 2.6 times the measured."}, "notes": ["BoltzTraP2 interpolated the bands from 7667 irreducible k-points. The sums over the Fermi surface are at 300 K, without spin–orbit coupling. The plasma frequency is Drude's, unscreened. All electrons are taken to have one mean free path λ, which isn't calculated. Correlations that make electrons heavier are left out.", "These are the figures of the magnetic order that is given, and can change much with that order.", "The remaining notes are on the crystal's structure and ground state.", "r²SCAN puts the magnetic metals Cr, Fe and Co too low in energy beside many of their compounds, so one that has been made can seem unstable, most of all where that element is among its competing phases.", "r²SCAN can give a metal moments that are too large, or that the real one lacks, and can choose the wrong order."], "values": {"plasma_frequency_eV": 5.35, "rms_fermi_velocity_1e5_m_per_s": 4.92, "resistivity_times_mean_free_path_1e-16_ohm_m2": 12.0, "lowest_plasma_frequency_eV": 5.26, "highest_plasma_frequency_eV": 5.43, "resistivity_times_mean_free_path_along_best_axis_1e-16_ohm_m2": 10.9, "resistivity_times_mean_free_path_along_worst_axis_1e-16_ohm_m2": 13.1, "spin_polarisation_of_current_percent": 69}, "structure": {"cell": {"a": 8.758, "b": 5.452, "c": 4.615}, "sites": [["Fe", "2a", 0, 0, 0], ["Fe", "2e", 0.25, 0, 0.3516], ["Fe", "2f", 0.25, 0.5, 0.342], ["Co", "2b", 0, 0.5, 0], ["Pt", "4h", 0, 0.2512, 0.5], ["Pt", "4k", 0.25, 0.2512, 0.8588]], "relaxed_in": "r²SCAN", "starting_structure": "a calculated one from the Alexandria database"}, "ground_state": {"method": "r²SCAN", "program": "dft", "energy_above_hull_meV_per_atom": 23, "magnetic_order": "ferromagnetic"}, "notes_on_the_results": {"notes": ["The plasma frequency is 5.43 eV along c, 5.34 along b and 5.26 along a, with a root mean square of 5.35.", "The resistivity times λ is 10.9 × 10⁻¹⁶ Ω m² along c, 12.1 along b and 13.1 along a, with a harmonic mean of 12.0.", "The mean plasma frequency is 4.91 eV for the majority spin and 2.11 eV for the minority spin, which add in squares. In these sums the two spins have 0.13 and 0.49 states per eV and atom, with root-mean-square velocities of 9.71 and 2.20 × 10⁵ m/s. With one relaxation time, the current's spin polarisation is 69%, in favour of the majority spin."]}, "run_times": {"this_property": ["r²SCAN single point with band energies, 64 runs (16 atoms, 448 k-points, spin-polarised): from 41 s (bands at 233 k-points) to 2.9 min (bands at 160 k-points) on 16 vCPUs, summing to 70 min.", "BoltzTraP2, band interpolation and Boltzmann transport, 5 runs (16 atoms): from 18 s (20 bands, 72 irreducible k-points) to 89 s (22 bands, 2,784 irreducible k-points) on 4 vCPUs (AMD EPYC), summing to 3.3 min.", "BoltzTraP2, band interpolation and Boltzmann transport (16 atoms, 22 bands, 7,667 irreducible k-points): 4.0 min on 32 vCPUs (AMD EPYC).", "Together these used 21 vCPU-hours."]}}